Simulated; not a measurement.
{"formula": "Y2HfS5", "space_group": "Pnma", "property": "effective masses", "method": {"name": "r²SCAN without spin–orbit coupling or phonons, as the bare bands' conductivity masses, averaged over each edge's carriers at 300 K", "program": "The DFT code and BoltzTraP2 26.3.1", "known_error": "In our tests against HSE06 with spin–orbit coupling, r²SCAN's mean masses were 8% off for the electrons of 12 semiconductors and 13% off for the holes of nine, which were mostly too light."}, "notes": ["A carrier's mass is the harmonic mean over directions.", "The distance to the next band is the least at one k-point, among the states within 0.1 eV of the edge.", "The remaining notes are on the crystal's structure and ground state.", "The gap in r²SCAN is typically 20 to 30% too narrow, by our tests."], "values": {"electron_mass_mₑ": 0.74, "electron_masses_by_direction_mₑ": {"along b": 0.51, "along c": 0.84, "along a": 1.1}, "electron_density_of_states_mass_mₑ": 0.74, "effective_density_of_conduction_states_at_300_K_per_cm3": 1.6e+19, "conduction_bottom_at": "Γ", "distance_to_the_next_conduction_band_eV": 0.38, "hole_mass_mₑ": 0.75, "hole_masses_by_direction_mₑ": {"along c": 0.56, "along b": 0.82, "along a": 1.0}, "hole_density_of_states_mass_mₑ": 0.71, "effective_density_of_valence_states_at_300_K_per_cm3": 1.5e+19, "valence_top_at": "Γ", "distance_to_the_next_valence_band_eV": 0.11}, "structure": {"cell": {"a": 11.546, "b": 7.736, "c": 7.257}, "sites": [["Y", "8d", 0.1788, 0.0026, 0.0217], ["Hf", "4c", 0.4946, 0.25, 0.0749], ["S", "4c", 0.2069, 0.25, 0.3109], ["S", "4c", 0.3192, 0.25, 0.8326], ["S", "4c", 0.4965, 0.25, 0.4466], ["S", "8d", 0.0933, 0.0357, 0.6602]], "relaxed_in": "r²SCAN", "starting_structure": "a measured one from the Crystallography Open Database"}, "ground_state": {"method": "r²SCAN", "program": "dft", "energy_above_hull_meV_per_atom": 12, "magnetic_order": "none"}, "run_times": {"this_property": ["r²SCAN single point with band energies, 6 runs (32 atoms, 18 k-points): from 14 s (bands at 24 k-points) to 65 s (bands at 320 k-points) on 16 vCPUs (AMD EPYC), summing to 4.7 min.", "BoltzTraP2, band interpolation and Boltzmann transport (32 atoms, 6 bands, 483 irreducible k-points): 10 s on 4 vCPUs (Intel Xeon).", "Together these used 76 vCPU-minutes."]}}